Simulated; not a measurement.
{"material": "amorphous Hf₆₇Zr₂₀Si₁₃ oxide", "nominal_atomic_percent": {"Hf": 22.33, "O": 66.67, "Si": 4.33, "Zr": 6.67}, "how_its_cells_were_made": "The learned potential PET-MAD-S 1.6 cooled 6 melts of about 100 atoms (starting temperature 4000 to 4500 K) at 88 to 99 K/ps, with its pressure corrected to DFT's, to 45% of their starting temperature, and then to 300 K in a few ps. VASP, in r²SCAN+rVV10 without spin, then relaxed each glass's atoms and volume at 0 K. Springs kept the hot anions from pairing. So fast a quench leaves more disorder than a real glass has, and the composition may really crystallise or unmix.", "cell": "Number 2 of 6. One cell's values scatter about the glass's.", "atoms_in_the_cell": {"Hf": 22, "O": 66, "Si": 5, "Zr": 6}, "structure": {"method": "A learned potential's quench, last relaxed in r²SCAN+rVV10 by our DFT code.", "cubic_cell_side_angstrom": 10.806, "positions_angstrom": {"Hf": [[6.37, 10.53, 3.73], [1.87, 3.2, 6.27], [0.75, 8.18, 8.65], [2.51, 0.37, 7.64], [0.82, 4.3, 9.48], [8.6, 4.78, 0.83], [7.31, 7.34, 5.53], [4.52, 4.68, 3.93], [4.31, 1.91, 9.86], [8.02, 9.18, 9.11], [5.72, 9.63, 6.87], [7.91, 4.25, 6.0], [8.72, 1.89, 3.05], [0.37, 1.96, 0.88], [4.47, 9.4, 10.45], [5.52, 5.52, 0.13], [0.59, 4.46, 3.23], [7.35, 1.04, 0.29], [4.75, 1.96, 5.85], [9.99, 9.61, 0.96], [4.94, 5.6, 6.89], [3.09, 4.04, 1.06]], "O": [[3.34, 5.77, 0.0], [0.42, 3.88, 5.14], [4.88, 3.48, 0.21], [6.99, 1.09, 2.35], [7.55, 8.43, 7.35], [0.82, 10.21, 8.18], [2.58, 4.11, 3.12], [9.51, 0.74, 1.34], [7.07, 5.87, 1.46], [4.01, 1.9, 7.89], [8.27, 3.15, 4.43], [4.96, 0.1, 5.04], [0.54, 6.3, 4.28], [9.96, 7.14, 7.97], [7.83, 9.77, 0.51], [6.48, 2.09, 9.37], [6.34, 0.83, 6.99], [9.74, 5.36, 2.43], [5.97, 9.62, 8.94], [9.38, 8.49, 5.15], [1.84, 0.29, 3.02], [9.39, 4.71, 7.33], [6.87, 9.3, 5.21], [5.26, 7.63, 6.31], [3.19, 6.46, 7.54], [0.97, 4.04, 0.96], [7.63, 7.44, 3.49], [8.51, 2.35, 7.46], [2.56, 3.34, 9.83], [7.03, 5.85, 7.24], [2.76, 1.43, 5.78], [10.12, 8.95, 9.9], [10.59, 2.42, 9.86], [3.63, 9.61, 6.98], [6.2, 5.35, 5.04], [2.3, 8.9, 4.38], [5.17, 2.81, 4.13], [9.21, 7.83, 1.52], [10.63, 2.59, 2.77], [3.25, 0.13, 9.53], [0.13, 9.07, 2.81], [7.26, 4.79, 10.0], [1.15, 7.7, 6.69], [4.84, 5.86, 8.98], [0.99, 10.75, 0.63], [3.41, 9.8, 1.29], [8.58, 0.14, 4.19], [0.99, 1.93, 7.56], [9.22, 10.58, 6.84], [3.08, 8.17, 9.48], [1.46, 6.33, 9.4], [1.17, 4.65, 7.51], [6.22, 3.33, 6.96], [4.65, 5.14, 2.04], [5.89, 9.21, 2.47], [3.77, 3.96, 6.07], [5.4, 0.5, 0.17], [5.39, 7.67, 0.3], [8.27, 2.88, 1.14], [2.64, 1.76, 1.08], [8.91, 5.98, 5.24], [7.81, 7.45, 10.02], [9.85, 5.16, 10.11], [0.23, 10.53, 4.99], [8.58, 0.42, 9.45], [3.66, 6.21, 4.97]], "Si": [[6.95, 2.09, 7.82], [3.2, 6.51, 9.26], [1.16, 9.87, 3.83], [2.39, 0.17, 1.49], [9.48, 10.1, 5.33]], "Zr": [[3.04, 7.84, 5.87], [7.09, 7.95, 1.49], [10.76, 5.96, 6.33], [8.4, 5.95, 8.75], [10.04, 1.05, 8.17], [9.68, 7.26, 3.43]]}}, "density": {"method": "The volume that VASP's r²SCAN+rVV10 gave after the learned potential's quench.", "known_error": "It was 4% from the measured density (root mean square) in 45 oxide glasses and dense films.", "g_per_cm3": 7.46}, "thermal_conductivity": {"method": "Calculated by the harmonic theory of Allen and Feldman, in r²SCAN+rVV10 without spin, by our plane-wave PAW DFT code. That relaxed the cell's atoms again at its volume, to 0.003 eV/Å, and found its force constants by perturbation theory, at 500 eV and Γ. They were interpolated to 4×4×4 wavevectors, with the long-ranged forces of the Born charges. A mode's diffusivity sums its couplings to the others by the heat flux, and we gave that sum's delta function a Gaussian's standard deviation of 1.2 meV, which is four spacings of the lower half of the modes. The modes have Bose–Einstein statistics, and the structure is frozen at every temperature. Anharmonicity, the long free paths of sound waves, any electrons' heat and a film's interfaces are left out.", "known_error": "It usually reads low, and it failed its check on films. For about 55 bulk oxide glasses at room temperature, it gave a median 0.8 of the measured value, and 0.65 to 1.1 for eight in ten. About a quarter of those were measured as diffusivities, which we multiplied by our own heat capacities. For 19 oxide and nitride films the median was 0.8 too, but that range was 0.5 to 1.6, and it predicted the changes between one laboratory's films no better than assuming none. In–Zn and In–Ga–Zn oxides read 0.45 to 0.75, and no oxide of Hf or Zr could be checked. Other temperatures are nearly unchecked, and the cold values can be much lower still, as Si₃N₄'s was at 100 K.", "at_300_k_w_per_m_k": 0.764, "along_x_y_and_z_at_300_k_w_per_m_k": [0.755, 0.746, 0.791], "by_temperature_w_per_m_k": {"100 K": 0.366, "150 K": 0.51, "200 K": 0.621, "250 K": 0.704, "300 K": 0.764, "400 K": 0.84, "500 K": 0.883, "600 K": 0.909}}, "dielectric_response": {"method": "Perturbation theory in r²SCAN+rVV10 by our DFT code, on a shifted 2×2×2 mesh, with the ions' part from the harmonic modes at Γ. One soft mode can dominate that part in a cell.", "known_error": "These weren't themselves checked against measurements. In 356 oxide cells both constants were a median 2% above those of a method in VASP, whose static constant erred by about 25% against measured oxides. That one was 1.6 to 1.8 times too high for five of nine films with much La or Zr, and only 0.4 to 0.6 of the four highest measured constants, those of Nb₂O₅, SrTa₂O₆, LaLuO₃ and a bismuth borate.", "electronic_dielectric_constant": 4.0, "static_dielectric_constant": 14.8, "mean_born_charges_e": {"Hf": 4.88, "O": -2.36, "Si": 3.56, "Zr": 5.06}}, "run_times": ["r²SCAN+rVV10 relaxation, perturbation theory with a field and Allen–Feldman sums in our DFT code (99 atoms): 807 s on 16 vCPUs (AMD EPYC)."]}